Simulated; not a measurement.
{"formula": "Fe2Pt", "space_group": "I4_1/amd", "property": "electric field gradients and quadrupole couplings", "method": {"name": "r²SCAN", "program": "dft", "known_error": "These runs use the DFT code's usual PAW data, as the ground state did."}, "notes": ["The gradients are for atoms at rest. Vzz is the tensor's principal value of largest size. A site's number counts its element's sites in the structure's order.", "Spin–orbit coupling is left out, which can move the gradients at and beside Pt. In our tests it moved some heavy elements' by next to nothing, and Bi's in Bi₂Se₃ by over half.", "We haven't compared a gradient at Pt with measurement, so the known error doesn't cover it.", "The gradients are those of the magnetic state, whose order, uneven filling of the orbitals or slight distortion can give a site a gradient or an asymmetry that the structure's symmetry forbids. Where it makes a site's atoms differ, the largest is given.", "The remaining notes are on the crystal's structure and ground state.", "r²SCAN puts the magnetic metals Cr, Fe and Co too low in energy beside many of their compounds, so one that has been made can seem unstable, most of all where that element is among its competing phases.", "r²SCAN can give a metal moments that are too large, or that the real one lacks, and can choose the wrong order."], "caution": "Some of these results are doubtful; see the notes after them.", "structure": {"origin_choice": 2, "cell": {"a": 3.714, "c": 23.268}, "sites": [["Fe", "8e", 0, 0.25, 0.1241], ["Fe", "8e", 0, 0.25, 0.7903], ["Pt", "8e", 0, 0.25, 0.2937]], "relaxed_in": "r²SCAN", "starting_structure": "a calculated one from the Alexandria database"}, "values": {"sites": {"Fe1": {"Vzz_1e21_V_per_m2": 1.88, "asymmetry": 0.1}, "Fe2": {"Vzz_1e21_V_per_m2": 2.69, "asymmetry": 0.46}, "Pt": {"Vzz_1e21_V_per_m2": -1.07, "asymmetry": 0.54, "Vzz_axis": "along c"}}}, "ground_state": {"method": "r²SCAN", "program": "dft", "energy_above_hull_meV_per_atom": 34, "magnetic_order": "ferromagnetic"}, "notes_on_the_results": {"notes": ["At Pt, a coarser mesh of k-points changes the gradient by 12%.", "By Löwdin's projections in the DFT code, Pt's d orbitals hold 9.07 electrons, and dxy + dx²−y² − (dxz + dyz)/2 − dz² is +0.02, with z along the axis of Vzz. These counts move charge from anions to cations, so they compare only between sites with like neighbours, and to about 0.03 electron. A positive imbalance makes Vzz more positive, but uneven p orbitals, which aren't counted, often outweigh it.", "The gradient at Pt is what is left of large parts that cancel.", "At Fe1 and Fe2, a coarser mesh of k-points may change the gradient by up to a quarter, or by 0.04 × 10²¹ V/m² where it is small."]}, "run_times": {"this_property": ["r²SCAN single point with electric field gradients (12 atoms, 1,152 k-points, spin-polarised): 4.3 min on 4 vCPUs (Intel Xeon).", "r²SCAN single point with electric field gradients on a coarser k-mesh as a check (12 atoms, 675 k-points, spin-polarised): 1.8 min on 4 vCPUs (Intel Xeon).", "r²SCAN single point (12 atoms, 675 k-points, spin-polarised): 46 s on 16 vCPUs (AMD EPYC).", "Together these used 36 vCPU-minutes."]}}